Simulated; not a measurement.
{"series": "Binding of NO₃⁻, to give Au(III) with n × nitrate, at a net charge of +3 − n", "what_changes": "the number of ligands, n", "about": "These values are gathered from the members' own records, and the series may have further members that aren't given here. A pair of members is compared in the methods that have both. The methods disagree on it if two put it in opposite orders, each by more than any stated margin, and it's otherwise too close to tell if one is within that margin. Signs are counted likewise. A percentage is null where the mean size is within the margin. Agreement between methods doesn't show that they're right.", "quantities": [{"quantity": "log₁₀ K of binding, with 12 outer waters", "methods_and_checks": ["Single points in def2-TZVPD and SMD water, with any CCSD(T) in a local approximation (DLPNO) and near its basis limit, on B3LYP-D4's structures and vibrations of the lowest forms that a learned potential proposed, at 25 °C. Any CCSD(T) has ωB97M-V's outer waters. All methods share their arrangements, which scatter by about 6 kJ/mol a solute, so small differences between members may be chance. Against 553 binding constants that were measured, or follow from measured constants, ωB97M-V's values with 12 outer waters were 2.5 powers of ten off on average (50% of their mean size), with a mean error of +1.8. The other methods' average misses were: PBE0-D3(BJ) 3.3, r²SCAN-D4 2.9, CCSD(T) 2.5 (on 131). Between like-charged cases that differ only in the ion or the ligand, the 2741 changes were off by 67% of their measured mean size, and 92% of the 1754 of a power of ten or more had the right sign. Within one oxidation state, the 2708 changes were off by 67% of their measured mean size, and 92% of the 1736 of a power of ten or more had the right sign. The check of ωB97M-V, whose marks were 2 powers of ten, 50% and 85%, was missed."], "members": [{"member": "n = 1", "note": "[Au(H₂O)₄]³⁺ + NO₃⁻ ⇌ [Au(NO₃)(H₂O)₃]²⁺ + H₂O.", "ωB97M-V": 0.6, "PBE0-D3(BJ)": 2.3, "r²SCAN-D4": 3.0, "CCSD(T)": 4.7}, {"member": "n = 2", "note": "[Au(NO₃)(H₂O)₃]²⁺ + NO₃⁻ ⇌ [Au(NO₃)₂(H₂O)₂]⁺ + H₂O.", "ωB97M-V": 1.4, "PBE0-D3(BJ)": -0.2, "r²SCAN-D4": 2.2, "CCSD(T)": 3.6}], "agreement": {"margin": 0.5, "all methods": {"on_each_member's_sign": {"agree": 1, "disagree": 0, "too_close_to_tell": 1}, "on_each_pair's_order": {"agree": 0, "disagree": 1}}, "PBE0-D3(BJ) against ωB97M-V": {"on_each_member's_sign": {"agree": 1, "disagree": 0, "too_close_to_tell": 1}, "on_each_pair's_order": {"agree": 0, "disagree": 1}, "mean_difference": 0.05, "mean_absolute_difference_as_percent_of_the_mean_size": 165.0, "mean_absolute_difference_in_changes_between_members_as_percent_of_their_mean_size": 412.5}, "r²SCAN-D4 against ωB97M-V": {"on_each_member's_sign": {"agree": 2, "disagree": 0}, "on_each_pair's_order": {"agree": 0, "disagree": 1}, "mean_difference": 1.6, "mean_absolute_difference_as_percent_of_the_mean_size": 160.0, "mean_absolute_difference_in_changes_between_members_as_percent_of_their_mean_size": 200.0}, "CCSD(T) against ωB97M-V": {"on_each_member's_sign": {"agree": 2, "disagree": 0}, "on_each_pair's_order": {"agree": 0, "disagree": 1}, "mean_difference": 3.15, "mean_absolute_difference_as_percent_of_the_mean_size": 315.0, "mean_absolute_difference_in_changes_between_members_as_percent_of_their_mean_size": 237.5}}}, {"quantity": "log₁₀ K of binding, with no outer waters", "methods_and_checks": ["Single points in def2-TZVPD and SMD water, with any CCSD(T) in a local approximation (DLPNO) and near its basis limit, on B3LYP-D4's structures and vibrations of the lowest forms that a learned potential proposed, at 25 °C. Each species' form was chosen by ωB97M-V, allowing for outer waters, and so needn't be its lowest without them, or in another method. Against 553 binding constants that were measured, or follow from measured constants, ωB97M-V's values with no outer waters were 9.3 powers of ten off on average (185% of their mean size), with a mean error of +9.3. The other methods' average misses were: PBE0-D3(BJ) 10.0, r²SCAN-D4 10.1, LC-ωPBE-D3(BJ) 10.4, CCSD(T) 9.1 (on 188). Between like-charged cases that differ only in the ion or the ligand, the 2741 changes were off by 121% of their measured mean size, and 93% of the 1754 of a power of ten or more had the right sign. Within one oxidation state, the 2708 changes were off by 120% of their measured mean size, and 93% of the 1736 of a power of ten or more had the right sign. The check of ωB97M-V, whose marks were 2 powers of ten, 50% and 85%, was missed."], "members": [{"member": "n = 1", "note": "[Au(H₂O)₄]³⁺ + NO₃⁻ ⇌ [Au(NO₃)(H₂O)₃]²⁺ + H₂O.", "ωB97M-V": 10.5, "PBE0-D3(BJ)": 11.4, "r²SCAN-D4": 14.3, "LC-ωPBE-D3(BJ)": 9.8, "CCSD(T)": 14.6}, {"member": "n = 2", "note": "[Au(NO₃)(H₂O)₃]²⁺ + NO₃⁻ ⇌ [Au(NO₃)₂(H₂O)₂]⁺ + H₂O.", "ωB97M-V": 9.1, "PBE0-D3(BJ)": 9.6, "r²SCAN-D4": 11.8, "LC-ωPBE-D3(BJ)": 8.5, "CCSD(T)": 11.4}], "agreement": {"margin": 0.5, "all methods": {"on_each_member's_sign": {"agree": 2, "disagree": 0}, "on_each_pair's_order": {"agree": 1, "disagree": 0}}, "PBE0-D3(BJ) against ωB97M-V": {"on_each_member's_sign": {"agree": 2, "disagree": 0}, "on_each_pair's_order": {"agree": 1, "disagree": 0}, "mean_difference": 0.7, "mean_absolute_difference_as_percent_of_the_mean_size": 7.1, "mean_absolute_difference_in_changes_between_members_as_percent_of_their_mean_size": 28.6}, "r²SCAN-D4 against ωB97M-V": {"on_each_member's_sign": {"agree": 2, "disagree": 0}, "on_each_pair's_order": {"agree": 1, "disagree": 0}, "mean_difference": 3.25, "mean_absolute_difference_as_percent_of_the_mean_size": 33.2, "mean_absolute_difference_in_changes_between_members_as_percent_of_their_mean_size": 78.6}, "LC-ωPBE-D3(BJ) against ωB97M-V": {"on_each_member's_sign": {"agree": 2, "disagree": 0}, "on_each_pair's_order": {"agree": 1, "disagree": 0}, "mean_difference": -0.65, "mean_absolute_difference_as_percent_of_the_mean_size": 6.6, "mean_absolute_difference_in_changes_between_members_as_percent_of_their_mean_size": 7.1}, "CCSD(T) against ωB97M-V": {"on_each_member's_sign": {"agree": 2, "disagree": 0}, "on_each_pair's_order": {"agree": 1, "disagree": 0}, "mean_difference": 3.2, "mean_absolute_difference_as_percent_of_the_mean_size": 32.7, "mean_absolute_difference_in_changes_between_members_as_percent_of_their_mean_size": 128.6}}}, {"quantity": "the product's shortest bond from the centre to that ligand, in Å", "methods_and_checks": ["B3LYP-D4 in C-PCM water, with no outer waters. Each species' form was chosen by ωB97M-V, allowing for outer waters, and so needn't be its lowest without them, or in another method."], "members": [{"member": "n = 1", "note": "In [Au(NO₃)(H₂O)₃]²⁺.", "B3LYP-D4": 1.979}, {"member": "n = 2", "note": "In [Au(NO₃)₂(H₂O)₂]⁺.", "B3LYP-D4": 1.988}]}]}